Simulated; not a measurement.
{"series": "added X (11.8 per nm², or 3/4 for each (1×1) cell of the unreconstructed face), on bare Cu(100)", "what_changes": "the halogen X", "about": "These values are gathered from the members' own records, and the series may have further members that aren't given here. A pair of members is compared in the methods that have both. The methods disagree on it if two put it in opposite orders, each by more than any stated margin, and it's otherwise too close to tell if one is within that margin. Signs are counted likewise. A percentage is null where the mean size is within the margin. Agreement between methods doesn't show that they're right.", "quantities": [{"quantity": "the mean energy of 1/2 X₂(g) → X(surface), in eV", "methods_and_checks": ["r²SCAN+rVV10, on the lowest structures that a search on learned potentials and DFT's relaxations found. A mean or a change counts from the starting surface. RPBE and rev-vdW-DF2 are single points on the r²SCAN+rVV10 structures and lattice, and of those only rev-vdW-DF2 has dispersion. The cell keeps the untreated lattice, so a modified layer can be strained. Energies have no zero-point, thermal or spin–orbit terms, and none is a barrier. Against measurements, r²SCAN+rVV10 overbound atoms on metals by a mean 12% of their bonds (28% for halogens), where RPBE erred by 5%, and its shifts of levels were off by 38%. Both missed our marks."], "members": [{"member": "F", "note": "Back bonds broken in the cell: 4. Added atoms that lie beneath a neighbour: 0. Atoms other than H, N, O, S and halogens that lie over 1.2 Å from the starting places that they best match: 1 Cu (up to 1.6 Å; 1 lifted by over 1.5 Å, and at most 1.6). A structure with no broken back bond, and no added atom beneath a neighbour, is within 0.01 eV for each added atom, which is too near to rank.", "r²SCAN+rVV10": -3.12, "RPBE": -2.39, "rev-vdW-DF2": -2.74}, {"member": "Cl", "note": "Back bonds broken in the cell: 20. Added atoms that lie beneath a neighbour: 2. Atoms other than H, N, O, S and halogens that lie over 1.2 Å from the starting places that they best match: 3 Cu (up to 4.9 Å; 3 lifted by over 1.5 Å, and at most 4.7). New bonds among the surface's own atoms: 1 Cu–Cu.", "r²SCAN+rVV10": -1.86, "RPBE": -1.22, "rev-vdW-DF2": -1.59}, {"member": "Br", "note": "Back bonds broken in the cell: 20. Added atoms that lie beneath a neighbour: 2. Atoms other than H, N, O, S and halogens that lie over 1.2 Å from the starting places that they best match: 3 Cu (up to 5.2 Å; 3 lifted by over 1.5 Å, and at most 4.9).", "r²SCAN+rVV10": -1.61, "RPBE": -0.96, "rev-vdW-DF2": -1.36}, {"member": "I", "note": "Back bonds broken in the cell: 21. Added atoms that lie beneath a neighbour: 2. Atoms other than H, N, O, S and halogens that lie over 1.2 Å from the starting places that they best match: 3 Cu (up to 5.6 Å; 3 lifted by over 1.5 Å, and at most 5.0). New bonds among the surface's own atoms: 1 Cu–Cu. Its own record lists a doubt.", "r²SCAN+rVV10": -1.27, "RPBE": -0.55, "rev-vdW-DF2": -1.07}], "agreement": {"margin": 0.03, "all methods": {"on_each_member's_sign": {"agree": 4, "disagree": 0}, "on_each_pair's_order": {"agree": 6, "disagree": 0}}, "RPBE against r²SCAN+rVV10": {"on_each_member's_sign": {"agree": 4, "disagree": 0}, "on_each_pair's_order": {"agree": 6, "disagree": 0}, "mean_difference": 0.685, "mean_absolute_difference_as_percent_of_the_mean_size": 34.9, "mean_absolute_difference_in_changes_between_members_as_percent_of_their_mean_size": 5.9}, "rev-vdW-DF2 against r²SCAN+rVV10": {"on_each_member's_sign": {"agree": 4, "disagree": 0}, "on_each_pair's_order": {"agree": 6, "disagree": 0}, "mean_difference": 0.275, "mean_absolute_difference_as_percent_of_the_mean_size": 14.0, "mean_absolute_difference_in_changes_between_members_as_percent_of_their_mean_size": 9.7}}}, {"quantity": "the change of the work function, in eV", "methods_and_checks": ["r²SCAN+rVV10, on the lowest structures that a search on learned potentials and DFT's relaxations found. A mean or a change counts from the starting surface. RPBE and rev-vdW-DF2 are single points on the r²SCAN+rVV10 structures and lattice, and of those only rev-vdW-DF2 has dispersion. The cell keeps the untreated lattice, so a modified layer can be strained. Energies have no zero-point, thermal or spin–orbit terms, and none is a barrier. Against measurements, r²SCAN+rVV10 overbound atoms on metals by a mean 12% of their bonds (28% for halogens), where RPBE erred by 5%, and its shifts of levels were off by 38%. Both missed our marks. A rebuilt layer's shift of levels depends on the structure that its search ended in, which all the methods share. In 76 such layers a second search moved it by a mean 22% (0.24 eV) in r²SCAN+rVV10, and by up to 2 eV, with a change of sign. It moved 78 plain overlayers' shifts by a mean 4%, and seven of those by 0.05 to 0.5 eV."], "members": [{"member": "F", "r²SCAN+rVV10": 1.98, "RPBE": 1.96, "rev-vdW-DF2": 2.01}, {"member": "Cl", "r²SCAN+rVV10": 1.28, "RPBE": 1.27, "rev-vdW-DF2": 1.18}, {"member": "Br", "r²SCAN+rVV10": 1.39, "RPBE": 1.42, "rev-vdW-DF2": 1.31}, {"member": "I", "note": "Its own record lists a doubt.", "r²SCAN+rVV10": 1.29, "RPBE": 1.24, "rev-vdW-DF2": 1.08}], "agreement": {"margin": 0.03, "all methods": {"on_each_member's_sign": {"agree": 4, "disagree": 0}, "on_each_pair's_order": {"agree": 5, "disagree": 0, "too_close_to_tell": 1}}, "RPBE against r²SCAN+rVV10": {"on_each_member's_sign": {"agree": 4, "disagree": 0}, "on_each_pair's_order": {"agree": 5, "disagree": 0, "too_close_to_tell": 1}, "mean_difference": -0.0125, "mean_absolute_difference_as_percent_of_the_mean_size": 1.9, "mean_absolute_difference_in_changes_between_members_as_percent_of_their_mean_size": 11.4}, "rev-vdW-DF2 against r²SCAN+rVV10": {"on_each_member's_sign": {"agree": 4, "disagree": 0}, "on_each_pair's_order": {"agree": 5, "disagree": 0, "too_close_to_tell": 1}, "mean_difference": -0.09, "mean_absolute_difference_as_percent_of_the_mean_size": 7.1, "mean_absolute_difference_in_changes_between_members_as_percent_of_their_mean_size": 33.6}}}, {"quantity": "the energy to take off Cu(g), in eV", "methods_and_checks": ["r²SCAN+rVV10. Each value is one local removal from the lowest structure that a search found, with ligands from within 5 Å. What stays behind was only relaxed, so a value is an upper bound, and can jump by several eV between members with the atom that was within reach and how well its hole heals. All the methods share those structures, so their agreement doesn't make such a jump a trend in etching. None has been checked against a measurement. RPBE and rev-vdW-DF2 are single points on the r²SCAN+rVV10 structures and lattice, and of those only rev-vdW-DF2 has dispersion. The cell keeps the untreated lattice, so a modified layer can be strained. Energies have no zero-point, thermal or spin–orbit terms, and none is a barrier."], "members": [{"member": "F", "note": "Bonds cut: 8 Cu–Cu and 2 Cu–F.", "r²SCAN+rVV10": 4.34, "RPBE": 2.99, "rev-vdW-DF2": 3.73}, {"member": "Cl", "note": "Bonds cut: 2 Cu–Cu and 2 Cu–Cl.", "r²SCAN+rVV10": 4.83, "RPBE": 4.2, "rev-vdW-DF2": 4.4}], "agreement": {"margin": 0.03, "all methods": {"on_each_member's_sign": {"agree": 2, "disagree": 0}, "on_each_pair's_order": {"agree": 1, "disagree": 0}}, "RPBE against r²SCAN+rVV10": {"on_each_member's_sign": {"agree": 2, "disagree": 0}, "on_each_pair's_order": {"agree": 1, "disagree": 0}, "mean_difference": -0.99, "mean_absolute_difference_as_percent_of_the_mean_size": 21.6, "mean_absolute_difference_in_changes_between_members_as_percent_of_their_mean_size": 146.9}, "rev-vdW-DF2 against r²SCAN+rVV10": {"on_each_member's_sign": {"agree": 2, "disagree": 0}, "on_each_pair's_order": {"agree": 1, "disagree": 0}, "mean_difference": -0.52, "mean_absolute_difference_as_percent_of_the_mean_size": 11.3, "mean_absolute_difference_in_changes_between_members_as_percent_of_their_mean_size": 36.7}}}, {"quantity": "the energy to take off CuX(g), in eV", "methods_and_checks": ["r²SCAN+rVV10. Each value is one local removal from the lowest structure that a search found, with ligands from within 5 Å. What stays behind was only relaxed, so a value is an upper bound, and can jump by several eV between members with the atom that was within reach and how well its hole heals. All the methods share those structures, so their agreement doesn't make such a jump a trend in etching. None has been checked against a measurement. RPBE and rev-vdW-DF2 are single points on the r²SCAN+rVV10 structures and lattice, and of those only rev-vdW-DF2 has dispersion. The cell keeps the untreated lattice, so a modified layer can be strained. Energies have no zero-point, thermal or spin–orbit terms, and none is a barrier."], "members": [{"member": "F", "note": "Bonds cut: 7 Cu–Cu and 3 Cu–F. It had 1 of its 1 ligand already.", "r²SCAN+rVV10": 3.67, "RPBE": 1.92, "rev-vdW-DF2": 2.78}, {"member": "Cl", "note": "Bonds cut: 2 Cu–Cu and 2 Cu–Cl. It had 1 of its 1 ligand already.", "r²SCAN+rVV10": 3.02, "RPBE": 2.19, "rev-vdW-DF2": 2.63}, {"member": "Br", "note": "Bonds cut: 2 Cu–Cu and 3 Cu–Br. It had 1 of its 1 ligand, but by the net change it left 1 of those behind, and took 1 from other atoms.", "r²SCAN+rVV10": 2.64, "RPBE": 1.57, "rev-vdW-DF2": 2.31}, {"member": "I", "note": "Bonds cut: 1 Cu–Cu and 2 Cu–I. It had 1 of its 1 ligand already. Its own record lists a doubt.", "r²SCAN+rVV10": 2.57, "RPBE": 1.4, "rev-vdW-DF2": 2.18}], "agreement": {"margin": 0.03, "all methods": {"on_each_member's_sign": {"agree": 4, "disagree": 0}, "on_each_pair's_order": {"agree": 5, "disagree": 1}}, "RPBE against r²SCAN+rVV10": {"on_each_member's_sign": {"agree": 4, "disagree": 0}, "on_each_pair's_order": {"agree": 5, "disagree": 1}, "mean_difference": -1.21, "mean_absolute_difference_as_percent_of_the_mean_size": 40.5, "mean_absolute_difference_in_changes_between_members_as_percent_of_their_mean_size": 77.7}, "rev-vdW-DF2 against r²SCAN+rVV10": {"on_each_member's_sign": {"agree": 4, "disagree": 0}, "on_each_pair's_order": {"agree": 6, "disagree": 0}, "mean_difference": -0.5, "mean_absolute_difference_as_percent_of_the_mean_size": 16.8, "mean_absolute_difference_in_changes_between_members_as_percent_of_their_mean_size": 45.7}}}, {"quantity": "the energy to take off CuX₂(g), in eV", "methods_and_checks": ["r²SCAN+rVV10. Each value is one local removal from the lowest structure that a search found, with ligands from within 5 Å. What stays behind was only relaxed, so a value is an upper bound, and can jump by several eV between members with the atom that was within reach and how well its hole heals. All the methods share those structures, so their agreement doesn't make such a jump a trend in etching. None has been checked against a measurement. RPBE and rev-vdW-DF2 are single points on the r²SCAN+rVV10 structures and lattice, and of those only rev-vdW-DF2 has dispersion. The cell keeps the untreated lattice, so a modified layer can be strained. Energies have no zero-point, thermal or spin–orbit terms, and none is a barrier."], "members": [{"member": "F", "note": "Bonds cut: 6 Cu–F. It had 2 of its 2 ligands already.", "r²SCAN+rVV10": 3.27, "RPBE": 1.23, "rev-vdW-DF2": 2.42}, {"member": "Cl", "note": "Bonds cut: 2 Cu–Cu and 2 Cu–Cl. It had 2 of its 2 ligands already.", "r²SCAN+rVV10": 1.91, "RPBE": 1.35, "rev-vdW-DF2": 1.81}, {"member": "Br", "note": "Bonds cut: 2 Cu–Cu and 3 Cu–Br. It had 2 of its 2 ligands, but by the net change it left 1 of those behind, and took 1 from other atoms.", "r²SCAN+rVV10": 1.98, "RPBE": 0.81, "rev-vdW-DF2": 1.66}, {"member": "I", "note": "Bonds cut: 1 Cu–Cu and 5 Cu–I. It had 2 of its 2 ligands, but by the net change it left 1 of those behind, and took 1 from other atoms. Its own record lists a doubt.", "r²SCAN+rVV10": 2.11, "RPBE": -0.03, "rev-vdW-DF2": 1.71}], "agreement": {"margin": 0.03, "all methods": {"on_each_member's_sign": {"agree": 3, "disagree": 0, "too_close_to_tell": 1}, "on_each_pair's_order": {"agree": 2, "disagree": 4}}, "RPBE against r²SCAN+rVV10": {"on_each_member's_sign": {"agree": 3, "disagree": 0, "too_close_to_tell": 1}, "on_each_pair's_order": {"agree": 2, "disagree": 4}, "mean_difference": -1.48, "mean_absolute_difference_as_percent_of_the_mean_size": 63.8, "mean_absolute_difference_in_changes_between_members_as_percent_of_their_mean_size": 133.3}, "rev-vdW-DF2 against r²SCAN+rVV10": {"on_each_member's_sign": {"agree": 4, "disagree": 0}, "on_each_pair's_order": {"agree": 4, "disagree": 2}, "mean_difference": -0.417, "mean_absolute_difference_as_percent_of_the_mean_size": 18.0, "mean_absolute_difference_in_changes_between_members_as_percent_of_their_mean_size": 55.3}}}]}